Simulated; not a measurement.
{"formula": "Y3AlO6", "space_group": "Cmc2_1", "property": "Seebeck coefficient against doping and temperature", "of": {"carriers": "electrons"}, "method": {"name": "Boltzmann equation at a constant relaxation time, on r²SCAN's bands with spin–orbit coupling", "program": "The DFT code and BoltzTraP2 26.3.1"}, "notes": ["BoltzTraP2 interpolated the bands from 158 k-points that symmetry leaves distinct, and misses further points near the edges by about 1 meV.", "Each mass is that of one parabolic band with as many electrons and the same conductivity or Seebeck coefficient.", "The values without an axis are for grains of all orientations side by side.", "While one sign of carrier conducts, the coefficient depends on how the relaxation time changes with energy, and not on its length. The second set of values has scattering in proportion to the density of states, which in doped crystals missed measurements by more, nearly always falling short, and sometimes had the wrong sign.", "The highest power factor is sought among the dopings of 10¹⁷ to 10²¹ per cm³ that give the coefficient the carriers' own sign, and leave the Fermi level within 0.5 eV of the gap.", "Doping only moves the Fermi level in the static crystal's bands, which is crude at 10²¹ per cm³. Phonon drag and polarons are left out, and whether the crystal can be so doped or so heated isn't calculated.", "The remaining notes are on the crystal's structure and ground state.", "The gap in r²SCAN is typically 20 to 30% too narrow, by our tests."], "caution": "Some of these results are doubtful; see the notes after them.", "structure": {"cell": {"a": 8.818, "b": 11.051, "c": 5.355}, "sites": [["Y", "4a", 0, 0.1032, 0], ["Y", "8b", 0.1927, 0.3941, 0.0447], ["Al", "4a", 0, 0.3056, 0.5813], ["O", "4a", 0, 0.2864, 0.2539], ["O", "4a", 0, 0.4548, 0.7065], ["O", "8b", 0.153, 0.238, 0.7453], ["O", "8b", 0.1605, 0.0157, 0.2738]], "relaxed_in": "r²SCAN", "starting_structure": "a calculated one from the Materials Project"}, "values": {"net_doping_per_cm3": [1e+18, 1e+19, 1e+20, 1e+21], "seebeck_coefficient_microvolt_per_K": {"300 K": [-502, -313, -178, -95], "600 K": [-686, -489, -301, -140], "900 K": [-749, -551, -355, -168]}, "seebeck_coefficient_with_scattering_by_density_of_states_microvolt_per_K": {"300 K": [-390, -198, -34, -10], "600 K": [-537, -340, -152, -32], "900 K": [-623, -426, -232, -70]}, "seebeck_coefficient_by_axis_microvolt_per_K": {"a": {"300 K": [-525, -336, -198, -101], "600 K": [-699, -502, -312, -140], "900 K": [-750, -551, -354, -162]}, "b": {"300 K": [-478, -288, -138, -35], "600 K": [-628, -431, -242, -88], "900 K": [-702, -504, -310, -134]}, "c": {"300 K": [-475, -287, -172, -123], "600 K": [-709, -513, -330, -177], "900 K": [-785, -587, -391, -206]}}, "conductivity_over_relaxation_time_1e18_per_ohm_m_s": {"300 K": [0.029, 0.28, 2.1, 13], "600 K": [0.015, 0.15, 1.4, 11], "900 K": [0.01, 0.1, 1.0, 8.5]}, "conductivity_over_relaxation_time_by_axis_1e18_per_ohm_m_s": {"a": {"300 K": [0.045, 0.44, 3.7, 26], "600 K": [0.028, 0.28, 2.6, 21], "900 K": [0.02, 0.2, 1.9, 17]}, "b": {"300 K": [0.026, 0.25, 1.7, 5.8], "600 K": [0.0096, 0.094, 0.84, 4.4], "900 K": [0.0052, 0.051, 0.49, 3.3]}, "c": {"300 K": [0.016, 0.14, 0.94, 6.6], "600 K": [0.0079, 0.078, 0.74, 6.4], "900 K": [0.0063, 0.063, 0.62, 5.8]}}, "fermi_level_above_the_conduction_band_bottom_eV": {"300 K": [-0.08, -0.02, 0.06, 0.16], "600 K": [-0.26, -0.14, -0.02, 0.13], "900 K": [-0.47, -0.29, -0.11, 0.08]}, "conductivity_mass_in_electron_masses": {"300 K": [0.97, 1.0, 1.3, 2.2], "600 K": [1.9, 1.9, 2.0, 2.6], "900 K": [2.7, 2.7, 2.8, 3.3]}, "seebeck_mass_in_electron_masses": {"300 K": [1.1, 1.1, 1.7, 3.4], "600 K": [2.2, 2.2, 2.4, 2.8], "900 K": [2.4, 2.4, 2.4, 2.4]}, "highest_power_factor_over_relaxation_time_1e10_W_per_m_K2_s": {"300 K": 12, "600 K": 22, "900 K": 24}, "doping_at_that_power_factor_per_cm3": {"300 K": 8e+20, "600 K": 7e+20, "900 K": 8e+20}, "seebeck_coefficient_at_that_power_factor_microvolt_per_K": {"300 K": -104, "600 K": -161, "900 K": -183}, "gap_of_these_bands_eV": 5.11}, "ground_state": {"method": "r²SCAN", "program": "dft", "energy_above_hull_meV_per_atom": 15, "magnetic_order": "none"}, "notes_on_the_results": {"notes": ["The bands have a gap of 5.11 eV, against a gap of 5.11 eV without spin–orbit coupling.", "Within 0.3 eV of their bottom, the conduction bands have minima at Γ (one valley) and at the zone-boundary point k = (0, 0, 0.5) (one valley, with one spin, 0.21 eV higher). Here k is in the reciprocal axes of the conventional cell. Valleys with a barrier of under 15 meV between them count as one. Where the coupling parts the spins, a valley that is named for a point may lie beside it.", "The remaining notes are on the crystal's structure and ground state.", "Learned potentials relaxed some other structures of this formula and put them higher, and DFT didn't calculate them, so one may still be lower."], "on_the_method": {"known_error": "In our only tests with gaps over 1 eV in r²SCAN, on three oxides and TiCoSb, whose gaps reach 2.2 eV, it fell short of all 14 measured coefficients, typically by a third."}}, "run_times": {"this_property": ["r²SCAN+SOC single point with band energies, 3 runs (20 atoms, 48 k-points): from 25 s (bands at 17 k-points) to 91 s (bands at 142 k-points) on 16 vCPUs (AMD EPYC), summing to 2.6 min.", "BoltzTraP2, band interpolation and Boltzmann transport (20 atoms, 34 bands, 158 irreducible k-points): 8 s on 4 vCPUs (AMD EPYC).", "BoltzTraP2, band interpolation and search for valleys (20 atoms, 34 bands, 158 irreducible k-points): 3 s on 4 vCPUs (AMD EPYC).", "Together these used 43 vCPU-minutes."]}}